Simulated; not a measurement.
{"formula": "HfTe3O8", "space_group": "Ia-3", "property": "relaxed structure and formation energy", "method": {"name": "r²SCAN", "program": "our DFT code", "known_error": "On oxides and halides in our tests, it missed measured formation enthalpies by 0.07 eV per atom and volumes by 1% on average. Its competing phases and elements may have used one too. Put on one zero, their energies agreed within 0.13 meV per atom in nine of ten, but about one magnetic run in fifty ended in another state."}, "notes": ["The values with spin–orbit coupling rest on a further run, with no atom moved. All the others leave it out. In our tests on six compounds, our DFT code and VASP differed by 0.01 eV per atom on average in the coupling's effect on the formation energy.", "The hull is built from a list of measured and predicted phases of these elements, in the same method. Most of those were relaxed by a learned potential and then loosely by DFT, which in a few left the potential's cell as it was.", "In our tests the cohesive energies of 22 transition metals missed by 0.4 eV per atom on average, and a compound carries its elements' errors in proportion.", "A label such as O1 counts that element's sites, in the structure's order.", "The formation energy is relative to hcp Hf, trigonal Te and O₂ molecules.", "Our list of phases has no other structure of this formula, so none was compared.", "The gap in r²SCAN is typically 20 to 30% too narrow, by our tests.", "With spin–orbit coupling a gap in r²SCAN is usually too narrow, so it needn't be nearer the real one than the gap without."], "caution": "Some of these results are doubtful; see the notes after them.", "values": {"formation_energy_eV_per_atom": -1.772, "energy_above_hull_meV_per_atom": 0, "cohesive_energy_eV_per_atom": 4.76, "band_gap_eV": 4.41, "gap_is_direct": true, "least_direct_gap_eV": 4.41, "density_g_per_cm3": 6.25, "volume_Å3_per_atom": 15.25, "magnetic_order": "none", "formation_energy_with_spin_orbit_eV_per_atom": -1.756, "band_gap_with_spin_orbit_eV": 4.27, "least_direct_gap_with_spin_orbit_eV": 4.27, "dimensions_of_bonding": 3, "is_polar": false, "nearest_neighbours_Å": {"Te–O": 1.87, "Hf–O": 2.07}, "neighbours": {"Hf": "6 O at 2.07 Å [HfO₆ octahedron]", "Te": "4 O (2 at 1.87 and 2 at 2.16 Å, the nearest two 102° apart)", "O1": "3 Te at 2.16 Å", "O2": "1 Te at 1.87 Å and 1 Hf at 2.07 Å (Te–O–Hf 136°)"}, "lowest_mixture_of_other_formulas": [{"formula": "TeO2", "space_group": "P4_32_12", "share_of_atoms": 0.75, "formation_energy_eV_per_atom": -1.056, "structure_is_from": "the Materials Project"}, {"formula": "HfO2", "space_group": "P2_1/c", "share_of_atoms": 0.25, "formation_energy_eV_per_atom": -3.802, "structure_is_from": "the Materials Project"}], "energy_above_that_mixture_meV_per_atom": -29}, "measured": ["Measured at an unlisted temperature: a = 11.291 Å (Meunier and Galy, Acta Crystallographica B 27, 602, 1971; COD 2106053). The relaxed volume is 1.7% larger. In the measured cell, the relaxed fractional coordinates put every atom within 0.09 Å of its measured place.", "Measured: volume 14.99 Å³/atom (diffraction)."], "structure": {"cell": {"a": 11.356}, "sites": [["Hf", "8a", 0, 0, 0], ["Te", "24d", 0.203, 0, 0.25], ["O", "16c", 0.1671, 0.1671, 0.1671], ["O", "48e", 0.0635, 0.139, 0.5989]], "relaxed_in": "r²SCAN", "before_relaxation": {"source": "a measured one from the Crystallography Open Database", "space_group": "Ia-3", "cell": {"a": 11.291}, "sites": [["Hf", "8a", 0, 0, 0], ["Te", "24d", 0.2066, 0, 0.25], ["O", "16c", 0.17, 0.17, 0.17], ["O", "48e", 0.065, 0.134, 0.604]]}}, "notes_on_the_results": {"notes": ["A learned potential took the relaxation's first steps, and DFT finished it. Its relaxation looked for no distortion of lower symmetry, except any that an order of spins or orbitals brings. A separate calculation of its harmonic phonons, in the same method, gave an imaginary mode. That may mean that the crystal would distort at 0 K. These values are for the structure as given.", "Through its 6 O, Hf shares corners with 6 Te. Through its 4 O, Te shares corners with 2 Hf and 4 Te (Te–O–Te 118°).", "The relaxed crystal is itself among the listed phases, one from the Materials Project, and the Materials Project or the COD lists a sample in its space group.", "No moments survive from a start with parallel spins.", "The band gap is direct, at Γ.", "Its band edges weren't searched for again with spin–orbit coupling, so its gap with that may be too wide."]}, "run_times": {"relaxation_and_ground_state": ["The learned potential PET-MAD, first guess at the structure, which DFT may not use (48 atoms): 23 s on 4 vCPUs (Intel Xeon).", "Our DFT code, r²SCAN single point, 3 runs (48 atoms): from 16 s (2×2×2 k-mesh) to 41 s (3×3×3 k-mesh, spin-polarised) on 4 vCPUs, summing to 96 s.", "Our DFT code, r²SCAN relaxation (48 atoms, 3×3×3 k-mesh, 7 steps): 39 s on 4 vCPUs (AMD EPYC 9R45).", "Our DFT code, r²SCAN single point with band energies, 2 runs (48 atoms, 3×3×3 k-mesh): 7 s (bands at 2 k-points) and 29 s (bands at 25 k-points) on 16 vCPUs (AMD EPYC).", "Our DFT code, r²SCAN+SOC single point with band energies (48 atoms, 2×2×2 k-mesh, bands at 9 k-points): 39 s on 16 vCPUs (AMD EPYC).", "Together these used 31 vCPU-minutes."]}}